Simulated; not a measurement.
{"formula": "Ca2Ni6As5", "space_group": "I4/mmm", "property": "Bader charges", "method": {"name": "r²SCAN, with Bader's analysis of the density", "program": "our DFT code", "known_error": "In our tests on over 100 crystals, our DFT code's and VASP's mean charges of an element differed by 0.01 e in the median, and by about 0.3 e at most, in perchlorates, where our DFT code's match a calculation with all the electrons."}, "notes": ["Sites are numbered by element in the order of the structure's list, and are given only where an element's atoms differ by 0.05 e or more.", "A Bader charge is not an oxidation state: in a salt it's usually smaller, and in an alloy it also counts how the atoms share the space.", "Our own script averages the atoms' charges, and gives any maximum of the density on a bond between two like atoms of a non-metal or metalloid to those atoms.", "Electrons between the atoms, as in an electride, count as an atom's unless the density has a maximum there."], "structure": {"cell": {"a": 4.01, "c": 25.177}, "sites": [["Ca", "4e", 0, 0, 0.151], ["Ni", "4d", 0, 0.5, 0.25], ["Ni", "8g", 0, 0.5, 0.0515], ["As", "2a", 0, 0, 0], ["As", "4e", 0, 0, 0.2976], ["As", "4e", 0, 0, 0.4016]], "relaxed_in": "r²SCAN", "starting_structure": "a calculated one, made by putting other elements into a structure from the Materials Project or the Crystallography Open Database and relaxing it with the learned potential PET-OMat"}, "values": {"mean_charges_e": {"Ca": 1.41, "Ni": 0.02, "As": -0.59}, "charges_of_unlike_sites_e": {"Ni1": -0.05, "Ni2": 0.05, "As1": -0.33, "As2": -0.66, "As3": -0.64}, "mean_basin_volumes_Å3": {"Ca": 13.0, "Ni": 12.9, "As": 19.8}}, "ground_state": {"method": "r²SCAN", "program": "our DFT code", "energy_above_hull_meV_per_atom": 30, "magnetic_order": "none"}, "run_times": {"this_property": ["Our DFT code, r²SCAN single point with Bader charges (13 atoms, 576 k-points): 69 s on 4 vCPUs (Intel Xeon)."]}}